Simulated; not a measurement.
{"material": "PtTe₂ on 4H-SiC(000-1)", "family": "contacts to silicon carbide", "design": {"semiconductor": "4H-SiC", "face": "(000-1)", "contact": "PtTe2"}, "name": "PtTe₂ on 4H-SiC(000-1)", "semiconductor": "4H-SiC", "semiconductor_face": "(000-1)", "contact": "PtTe2", "contact_structure": "relaxed from COD 1537197", "contact_space_group": "P-3m1", "spin": "none, so any magnetic order is left out", "terminating_element": null, "segregated_element": null, "method": "Periodic cells of alternating semiconductor and contact, each with two interfaces and its own orientation of the contact, which takes the strain. The learned potential PET-MAD chose each cell's endings and arrangement. Our DFT code then relaxed all but the semiconductor's middle in r²SCAN (PAW, 480 eV). A barrier joins r²SCAN's Fermi level to the bulk's HSE06 band edges through the electrostatic potential in that middle, with spin–orbit coupling in the valence edge. It is the named face's, and the interface energy is the mean of that face's and the opposite one's. The interface energy is against the bulk semiconductor and the strained contact, whose strain energy is the learned potential's, at the chemical potentials given, which are in the middle of any range that is left free, and against the pure element for any added atoms. That with no reservoir has each cell at the potentials that favour it least, of those that the two crystals allow. A relaxation has settled once its forces are under 0.12 eV/Å and the next step promises under 0.03 eV, or once they are under 0.35 eV/Å and two steps have gained under 0.03 eV.", "check_against_measurements": {"summary": "This method failed its comparison with measurements on such contacts. Against 8 published barriers of cleanly laid or reacted contacts on bare 6H-SiC, it was 0.39 eV off (root mean square), and 0.18 eV too high on average. Seven more, on oxygen-covered 3C-SiC, were 0.71 eV too low. Over all 15, the difference between two contacts was 0.51 eV off, which is worse than the 0.41 eV of predicting none, and had the right sign in only 12 of 23 pairs that differ by 0.2 eV or more. Most compounds, and interface energies, are unchecked. The calculated gaps are 0.11 to 0.14 eV under the measured ones in Hara's thesis (Kyoto University). So these values are this method's, and aren't known to be a real contact's.", "properties": {}}, "notes": ["with one cell, the barrier is that of the arrangement found, and another search could give a different one", "on this polar face the barrier is rough, as the potential's slope in the semiconductor's middle is followed in a straight line to the face", "every interface is clean and at 0 K; the search lets the outer 3 to 4 Å of each crystal mix, which for a reactive metal can take up most or all of the contact, as that may be only 11 Å thick", "the search is short and can miss the lowest arrangement, and the barriers have no image lowering or band bending", "the k-mesh is shifted to leave out the zone's centre, so states at a band's very edge aren't sampled; a negative barrier means that the Fermi level lies in the band, and its size is rough", "VASP supplied the band edges' small steps from the k-mesh to the true extrema, and the spin–orbit shift", "the search could add or remove outer atoms, so the element that meets the contact needn't be the one that usually ends this face"], "electron_barrier_eV": 1.65, "hole_barrier_eV": 1.49, "hse06_band_gap_eV": 3.14, "interface_energy_J_per_m2": 0.86, "interface_energy_with_no_reservoir_J_per_m2": 1.48, "values_are": "means over the cells", "cells_without_a_result": 0, "barrier_standard_error_eV": 0.27, "barrier_standard_error_is": "from the 0.27 eV by which such a contact's cells usually scatter", "chemical_potentials_against_the_elements_eV": {"Si": -0.36, "C": -0.36, "Pt": -0.64, "Te": -0.32}, "cells": [{"contact_face": "(0001)", "contact_strains_percent": [0.5, 0.5], "area_angstrom2": 57.4, "formula": "C56Pt11Si63Te16", "electron_barrier_eV": 1.65, "hole_barrier_eV": 1.49, "interface_energy_J_per_m2": 0.86, "rough_electron_barrier_at_the_opposite_face_eV": 1.03, "k_mesh": [4, 4, 1], "largest_force_eV_per_angstrom": 0.103, "relaxation_settled": true, "thickest_mixed_layer_angstrom": 0.0, "contact_atoms": 27, "contact_atoms_over_3.6_angstrom_from_the_semiconductors": 12, "structure_from_the_learned_potential": {"lattice_angstrom": [[6.152, 5.327, 0.0], [-7.689, 2.664, 0.0], [1.332, 1.268, 33.961]], "species": ["Te", "Te", "Te", "Te", "Pt", "Pt", "Pt", "Si", "Si", "Si", "Si", "Si", "Si", "Si", "C", "C", "C", "C", "C", "C", "C", "Si", "Si", "Si", "Si", "Si", "Si", "Si", "C", "C", "C", "C", "C", "C", "C", "Si", "Si", "Si", "Si", "Si", "Si", "Si", "C", "C", "C", "C", "C", "C", "C", "Si", "Si", "Si", "Si", "Si", "Si", "Si", "C", "C", "C", "C", "C", "C", "C", "Si", "Si", "Si", "Si", "Si", "Si", "Si", "C", "C", "C", "C", "C", "C", "C", "Si", "Si", "Si", "Si", "Si", "Si", "Si", "C", "C", "C", "C", "C", "C", "C", "Si", "Si", "Si", "Si", "Si", "Si", "Si", "C", "C", "C", "C", "C", "C", "C", "Si", "Si", "Si", "Si", "Si", "Si", "Si", "C", "C", "C", "C", "C", "C", "C", "Si", "Si", "Si", "Si", "Si", "Si", "Si", "Pt", "Pt", "Pt", "Pt", "Te", "Te", "Te", "Te", "Te", "Te", "Te", "Te", "Pt", "Pt", "Pt", "Pt", "Te", "Te", "Te", "Te"], "cartesian_positions_angstrom": [[-1.385, 1.916, -12.904], [1.599, 3.284, -12.896], [-4.876, 2.706, -12.881], [-2.661, 5.394, -12.881], [-1.383, 7.77, -12.804], [2.671, 5.703, -12.762], [-0.05, 5.359, -12.68], [-1.531, 7.973, -10.453], [3.057, 5.359, -10.459], [-0.011, 5.339, -10.385], [-1.515, 2.607, -10.365], [1.549, 2.703, -10.35], [-3.046, 5.341, -10.34], [-4.633, 2.678, -10.335], [-3.058, 3.539, -9.807], [3.094, 3.574, -9.789], [-6.166, 3.581, -9.785], [-0.01, 3.553, -9.776], [-1.534, 0.852, -9.768], [1.526, 6.226, -9.753], [-1.526, 6.224, -9.734], [3.083, 3.563, -7.872], [-6.16, 3.561, -7.87], [-1.538, 0.875, -7.871], [-3.069, 3.548, -7.868], [1.536, 6.218, -7.86], [-0.005, 3.553, -7.861], [-1.533, 6.224, -7.849], [-4.612, 4.443, -7.275], [1.537, 4.439, -7.26], [-3.073, 1.774, -7.261], [-1.538, 4.442, -7.255], [-0.006, 1.778, -7.258], [0.003, 7.113, -7.251], [4.615, 4.438, -7.244], [-0.002, 1.778, -5.35], [1.538, 4.44, -5.35], [-4.613, 4.441, -5.356], [4.613, 4.44, -5.346], [-3.074, 1.777, -5.352], [-1.54, 4.441, -5.348], [0.002, 7.109, -5.348], [-6.152, 3.556, -4.726], [3.075, 3.551, -4.726], [-3.078, 3.553, -4.727], [-1.536, 6.217, -4.724], [-1.538, 0.888, -4.724], [-0.001, 3.554, -4.726], [1.539, 6.217, -4.727], [-6.152, 3.552, -2.832], [3.076, 3.552, -2.832], [-3.076, 3.552, -2.832], [-1.538, 6.215, -2.832], [-1.538, 0.888, -2.832], [0.0, 3.552, -2.832], [1.538, 6.215, -2.832], [-4.614, 2.664, -2.209], [-3.076, 5.327, -2.209], [-1.538, 2.664, -2.209], [0.0, 5.327, -2.209], [0.0, 0.0, -2.209], [1.538, 2.664, -2.209], [3.076, 5.327, -2.209], [-4.614, 2.664, -0.315], [-3.076, 5.327, -0.315], [-1.538, 2.664, -0.315], [0.0, 5.327, -0.315], [0.0, 0.0, -0.315], [1.538, 2.664, -0.315], [3.076, 5.327, -0.315], [-6.152, 3.552, 0.315], [3.076, 3.552, 0.315], [-3.076, 3.552, 0.315], [-1.538, 6.215, 0.315], [-1.538, 0.888, 0.315], [0.0, 3.552, 0.315], [1.538, 6.215, 0.315], [-6.152, 3.552, 2.203], [3.076, 3.552, 2.203], [-3.076, 3.552, 2.203], [-1.538, 6.215, 2.203], [-1.538, 0.888, 2.203], [0.0, 3.552, 2.203], [1.538, 6.215, 2.203], [0.0, 1.776, 2.826], [1.538, 4.44, 2.826], [-4.614, 4.44, 2.826], [4.614, 4.44, 2.826], [-3.076, 1.776, 2.826], [-1.538, 4.44, 2.826], [0.0, 7.103, 2.826], [-0.014, 1.783, 4.714], [1.543, 4.434, 4.729], [-4.6, 4.448, 4.714], [4.616, 4.446, 4.729], [-3.082, 1.774, 4.729], [-1.538, 4.439, 4.715], [0.0, 7.085, 4.714], [-6.151, 3.55, 5.269], [3.09, 3.561, 5.377], [-3.062, 3.552, 5.362], [-1.544, 6.201, 5.362], [-1.554, 0.895, 5.376], [-0.008, 3.562, 5.362], [1.539, 6.197, 5.378], [-6.152, 3.55, 7.108], [-3.058, 3.543, 7.26], [-0.005, 3.566, 7.26], [-1.553, 6.201, 7.261], [3.09, 3.556, 7.284], [1.537, 6.197, 7.285], [-1.55, 0.893, 7.284], [-4.632, 2.66, 7.752], [0.009, 0.014, 7.753], [1.548, 2.647, 7.753], [-0.006, 5.342, 7.949], [-3.089, 5.312, 7.95], [-1.521, 2.655, 7.95], [3.076, 5.325, 8.002], [-4.773, 3.006, 9.574], [1.32, 2.355, 9.577], [-7.31, 2.632, 9.576], [-0.23, 5.804, 9.818], [-1.011, 2.621, 9.82], [-3.377, 4.888, 9.819], [3.076, 5.332, 9.955], [2.668, 3.309, 11.157], [1.526, 6.693, 11.159], [-1.118, 0.655, 11.162], [-1.539, 4.44, 11.198], [-6.157, 3.532, 12.499], [-2.824, 6.376, 12.727], [0.779, 4.588, 12.728], [-2.569, 2.362, 12.728], [-0.006, 2.643, 15.396], [-3.838, 4.023, 15.39], [3.088, 5.34, 15.386], [-0.725, 6.663, 15.39], [-1.524, 4.438, 16.77], [2.299, 3.135, 16.76], [-4.588, 1.795, 16.768], [-0.752, 0.414, 16.776], [0.771, 4.963, 18.091], [-3.088, 6.184, 18.037], [-2.274, 2.132, 18.176], [-6.142, 3.581, 18.181]]}, "structure_relaxed_in_r2scan": {"lattice_angstrom": [[6.152, 5.327, 0.0], [-7.689, 2.664, 0.0], [1.263, 1.205, 33.928]], "species": ["Te", "Te", "Te", "Te", "Pt", "Pt", "Pt", "Si", "Si", "Si", "Si", "Si", "Si", "Si", "C", "C", "C", "C", "C", "C", "C", "Si", "Si", "Si", "Si", "Si", "Si", "Si", "C", "C", "C", "C", "C", "C", "C", "Si", "Si", "Si", "Si", "Si", "Si", "Si", "C", "C", "C", "C", "C", "C", "C", "Si", "Si", "Si", "Si", "Si", "Si", "Si", "C", "C", "C", "C", "C", "C", "C", "Si", "Si", "Si", "Si", "Si", "Si", "Si", "C", "C", "C", "C", "C", "C", "C", "Si", "Si", "Si", "Si", "Si", "Si", "Si", "C", "C", "C", "C", "C", "C", "C", "Si", "Si", "Si", "Si", "Si", "Si", "Si", "C", "C", "C", "C", "C", "C", "C", "Si", "Si", "Si", "Si", "Si", "Si", "Si", "C", "C", "C", "C", "C", "C", "C", "Si", "Si", "Si", "Si", "Si", "Si", "Si", "Pt", "Pt", "Pt", "Pt", "Te", "Te", "Te", "Te", "Te", "Te", "Te", "Te", "Pt", "Pt", "Pt", "Pt", "Te", "Te", "Te", "Te"], "cartesian_positions_angstrom": [[-1.398, 1.949, -12.882], [1.632, 3.285, -12.887], [-4.922, 2.675, -12.895], [-2.618, 5.311, -12.857], [-1.428, 7.79, -12.807], [2.722, 5.673, -12.775], [-0.022, 5.393, -12.696], [-1.541, 7.972, -10.465], [3.06, 5.367, -10.471], [-0.021, 5.336, -10.406], [-1.517, 2.61, -10.366], [1.549, 2.702, -10.366], [-3.045, 5.336, -10.353], [-4.643, 2.666, -10.359], [-3.069, 3.534, -9.8], [3.093, 3.577, -9.785], [-6.17, 3.575, -9.785], [-0.008, 3.556, -9.768], [-1.536, 0.855, -9.752], [1.519, 6.221, -9.755], [-1.533, 6.223, -9.727], [3.084, 3.564, -7.882], [-6.163, 3.561, -7.881], [-1.538, 0.872, -7.876], [-3.073, 3.543, -7.879], [1.533, 6.218, -7.872], [-0.007, 3.552, -7.869], [-1.536, 6.222, -7.857], [-4.613, 4.442, -7.266], [1.536, 4.439, -7.255], [-3.075, 1.772, -7.25], [-1.542, 4.439, -7.246], [-0.007, 1.777, -7.247], [0.0, 7.113, -7.243], [4.613, 4.437, -7.232], [-0.001, 1.776, -5.353], [1.537, 4.439, -5.356], [-4.614, 4.441, -5.36], [4.612, 4.439, -5.347], [-3.076, 1.776, -5.354], [-1.539, 4.439, -5.351], [0.0, 7.108, -5.352], [-6.151, 3.555, -4.723], [3.074, 3.551, -4.722], [-3.078, 3.552, -4.724], [-1.537, 6.216, -4.721], [-1.538, 0.888, -4.72], [-0.0, 3.552, -4.723], [1.538, 6.215, -4.724], [-6.152, 3.552, -2.832], [3.076, 3.552, -2.832], [-3.076, 3.552, -2.832], [-1.538, 6.215, -2.832], [-1.538, 0.888, -2.832], [0.0, 3.552, -2.832], [1.538, 6.215, -2.832], [-4.614, 2.664, -2.209], [-3.076, 5.327, -2.209], [-1.538, 2.664, -2.209], [0.0, 5.327, -2.209], [0.0, 0.0, -2.209], [1.538, 2.664, -2.209], [3.076, 5.327, -2.209], [-4.614, 2.664, -0.315], [-3.076, 5.327, -0.315], [-1.538, 2.664, -0.315], [0.0, 5.327, -0.315], [0.0, 0.0, -0.315], [1.538, 2.664, -0.315], [3.076, 5.327, -0.315], [-6.152, 3.552, 0.315], [3.076, 3.552, 0.315], [-3.076, 3.552, 0.315], [-1.538, 6.215, 0.315], [-1.538, 0.888, 0.315], [0.0, 3.552, 0.315], [1.538, 6.215, 0.315], [-6.152, 3.552, 2.203], [3.076, 3.552, 2.203], [-3.076, 3.552, 2.203], [-1.538, 6.215, 2.203], [-1.538, 0.888, 2.203], [0.0, 3.552, 2.203], [1.538, 6.215, 2.203], [0.0, 1.776, 2.826], [1.538, 4.44, 2.826], [-4.614, 4.44, 2.826], [4.614, 4.44, 2.826], [-3.076, 1.776, 2.826], [-1.538, 4.44, 2.826], [0.0, 7.103, 2.826], [-0.012, 1.784, 4.72], [1.543, 4.436, 4.731], [-4.599, 4.445, 4.72], [4.615, 4.444, 4.731], [-3.08, 1.773, 4.731], [-1.537, 4.439, 4.72], [-0.0, 7.087, 4.72], [-6.151, 3.55, 5.276], [3.089, 3.558, 5.368], [-3.061, 3.55, 5.36], [-1.544, 6.203, 5.36], [-1.55, 0.894, 5.369], [-0.005, 3.563, 5.36], [1.54, 6.2, 5.369], [-6.149, 3.55, 7.118], [-3.058, 3.544, 7.263], [-0.0, 3.568, 7.263], [-1.55, 6.204, 7.262], [3.091, 3.551, 7.278], [1.534, 6.202, 7.279], [-1.544, 0.898, 7.278], [-4.631, 2.662, 7.761], [0.011, 0.016, 7.759], [1.551, 2.645, 7.759], [-0.007, 5.346, 7.939], [-3.087, 5.31, 7.94], [-1.515, 2.66, 7.939], [3.077, 5.325, 7.971], [-4.74, 2.979, 9.593], [1.327, 2.396, 9.589], [-7.348, 2.614, 9.588], [-0.232, 5.805, 9.818], [-1.002, 2.636, 9.817], [-3.37, 4.887, 9.82], [3.09, 5.328, 9.907], [2.705, 3.35, 11.15], [1.552, 6.629, 11.151], [-1.166, 0.683, 11.149], [-1.538, 4.443, 11.214], [-6.194, 3.566, 12.528], [-2.824, 6.389, 12.76], [0.791, 4.569, 12.738], [-2.581, 2.352, 12.765], [-0.011, 2.647, 15.38], [-3.842, 4.028, 15.394], [3.075, 5.344, 15.368], [-0.728, 6.658, 15.382], [-1.527, 4.438, 16.753], [2.294, 3.147, 16.738], [-4.586, 1.806, 16.761], [-0.762, 0.415, 16.72], [0.773, 4.972, 18.079], [-3.084, 6.2, 18.018], [-2.267, 2.123, 18.132], [-6.163, 3.594, 18.155]]}}], "notes_on_the_results": {"notes": ["the search could add or remove atoms at the chemical potentials given, as if from a reservoir, and the interface energy includes what that gained; had the two crystals been their only source, with pure elements left over, the same cells would give 1.48 J/m², or less if those elements reacted in turn"]}, "run_times": ["structure search with the learned potential PET-MAD (146 atoms): 565 s on 16 vCPUs (AMD EPYC).", "r²SCAN relaxation in our DFT code (146 atoms): 80 s on 16 vCPUs (AMD EPYC).", "r²SCAN single point in our DFT code (146 atoms): 238 s on 16 vCPUs (AMD EPYC)."]}